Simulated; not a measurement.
{"formula": "PtCu5", "space_group": "Cm", "property": "optical response and colour of a metal", "method": {"name": "r²SCAN", "program": "dft", "known_error": "In our tests on 21 metals, its reflectance near 633 nm missed the measured one by 4 percentage points in the median, but by 19 to 28 in copper, TiN and AuAl₂, and in an earlier test by 38 in VN."}, "notes": ["The spectrum is that of independent particles, without local fields or spin–orbit coupling. The free electrons' damping isn't calculated, but taken as 0.1 eV. The transitions between bands are smeared by 0.1 eV, and their lifetimes, which would smooth peaks and dips, are left out.", "A reflectance is a flat surface's at normal incidence, and the colour is that of its mirror reflection in daylight. They and ε are means over polarisations. The film is free-standing and has that mean ε, and the sunlight is AM1.5G. The sphere is far smaller than the wavelength, and a value for a range is a mean over photon energy.", "r²SCAN puts the filled d bands of Cu too high, so any transitions from them begin too low, in a true metal by some tenths of an eV.", "The lowest plasmon is taken as the first energy at which ε₁ rises through zero with an ε₂ under 2, or under 5 if that zero is sharp."], "caution": "The crystal's structure or ground state is in some doubt; see the notes after the results.", "structure": {"cell": {"a": 9.464, "b": 2.696, "c": 6.01, "beta": 106.81}, "sites": [["Pt", "2a", 0, 0, 0], ["Cu", "2a", 0.0434, 0, 0.5851], ["Cu", "2a", 0.329, 0, 0.6553], ["Cu", "2a", 0.3723, 0, 0.2606], ["Cu", "2a", 0.6677, 0, 0.3409], ["Cu", "2a", 0.7135, 0, 0.9147]], "relaxed_in": "r²SCAN", "starting_structure": "a calculated one from the Alexandria database"}, "values": {"unscreened_plasma_energy_of_free_electrons_eV": 6.63, "least_unscreened_plasma_energy_over_polarisations_eV": 6.29, "polarisation_of_plasmon_and_onset": "none, as they are those of the mean ε", "lowest_plasmon_eV": null, "interband_onset_eV": null, "reflectance_percent": {"450 nm": 58, "550 nm": 66, "633 nm": 67, "650 nm": 66}, "permittivity_at_633_nm": {"ε1": -11, "ε2": 20}, "interband_ε2": {"0.5 eV": 58, "0.75 eV": 28, "1 eV": 22, "1.25 eV": 24, "1.5 eV": 21, "2 eV": 19, "3 eV": 9.5, "5 eV": 4.9}, "plasmonic_quality_−ε1/ε2_at_633_nm": 0.53, "colour_CIELAB": {"L*": 85, "a*": -1, "b*": 6, "C*": 6}, "sunlight_absorbed_by_an_opaque_piece_percent": 30, "daylight_through_a_10_nm_film_percent": 25, "width_of_hyperbolic_range_eV": 0.0, "absorption_of_a_small_sphere_in_water_um2_per_um3": {"400 to 700 nm": 19, "700 to 1350 nm": 4.4}, "mean_interband_ε2_from_800_to_2500_nm": 28}, "ground_state": {"method": "r²SCAN", "program": "dft", "energy_above_hull_meV_per_atom": 44, "magnetic_order": "none"}, "notes_on_the_results": {"notes": ["The free electrons' plasma energy is 6.63 eV (6.9 at 24° from a, 6.6 at 41° from c and 6.3 along b). The mean ε₁ first rises through zero at 7.52 eV, but with an ε₂ of 3.1 that is too damped to count as a plasmon. With such a loss a zero counts only if its width is under a fifth of its energy, and this one's width is more than that energy. The mean ε has no plasmon up to 24 eV.", "The mean ε₂ of the transitions between bands is already over 1 at 0.3 eV, the lowest energy that is looked at, so no onset is given.", "At 633 nm, depending on the polarisation, the reflectance runs from 64 to 69%, a contrast of 5 points.", "The absorption of a small sphere of it in water has no strong, clear peak between 0.5 and 5 eV, but rises to 83 μm² per μm³ by 5 eV. The sphere's plasmon needs ε₁ near −3.5 and a small ε₂.", "From 7.33 eV to 7.89 eV, ε₁ is negative for one polarisation and positive for another, and that is the widest of several such stretches. But to count as hyperbolic it has to be larger in size than ε₂ in both, and no such range is 0.05 eV wide. Within that stretch it comes nearest at 7.48 eV, where ε is −0.11 + 3.0i at 39° from a and 0.11 + 3.1i at 22° from c.", "The remaining notes are on the crystal's structure and ground state.", "Another structure of this formula, one from Alexandria in space group Cmmm, lies 35 meV per atom below the crystal."]}, "run_times": {"this_property": ["r²SCAN single point with independent-particle optics (6 atoms, 972 k-points, 89 bands, k·p interpolation between the k-points): 4.1 min on 4 vCPUs (Intel Xeon)."]}}